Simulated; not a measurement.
{"formula": "Fr2NpO3", "space_group": "Cmc2_1", "property": "Mössbauer parameters", "of": {"nucleus": "237Np"}, "method": {"name": "r²SCAN", "program": "dft", "known_error": "In our tests its isomer shifts missed 6 measured ones by 6 mm/s on average, of a range of 92."}, "notes": ["The parameters are for atoms at rest. They are calculated with harder PAW data than usual. Velocities are for the γ ray of 59.54 keV. They are calculated without the U, on the structure and in the magnetic order that r²SCAN+U gave. The coupling is eQVzz, for the ground level's tabulated quadrupole moment Q of +3886 mb (Stone, IAEA, INDC(NDS)-0833, 2021).", "The isomer shift is against NpAl₂, from the density at the nucleus by a straight line that is fitted to the measured shifts of 6 sites. So few sites, of which only one is in a metal, make the known error itself unsure. The one of Np(VI) was missed by 16 mm/s when it was left out of the fit. We haven't compared this nucleus's calculated couplings with measured ones.", "Spin–orbit coupling is left out, which can move the gradients at and beside Np. In our tests it moved some heavy elements' by next to nothing, and Bi's in Bi₂Se₃ by over half.", "The gradients are those of the magnetic state, whose order, uneven filling of the orbitals or slight distortion can give a site a gradient or an asymmetry that the structure's symmetry forbids.", "The remaining notes are on the crystal's structure and ground state.", "Nearly all the compounds of Fr from which the hull is built are copies of like elements' compounds, so a missing competing phase is likelier than usual.", "The ground state's moments on neptunium are the spins alone, without the orbital moments that spin–orbit coupling brings. The real moments on neptunium, and their order, may be quite different, or they may vanish.", "With spin–orbit coupling a gap in r²SCAN+U is usually too narrow, so it needn't be nearer the real one than the gap without.", "r²SCAN+U can choose the wrong magnetic order, or give one to a crystal that really has none."], "caution": "The crystal's structure or ground state is in some doubt; see the notes after the results.", "values": {"sites": {"Np": {"isomer_shift_mm_per_s": -19, "quadrupole_coupling_mm_per_s": null}}}, "structure": {"cell": {"a": 11.853, "b": 7.819, "c": 6.519}, "sites": [["Fr", "8b", 0.1642, 0.1413, 0], ["Np", "4a", 0, 0.4153, 0.4726], ["O", "4a", 0, 0.1565, 0.4299], ["O", "8b", 0.1167, 0.4896, 0.7292]], "relaxed_in": "r²SCAN+U (U = 1 eV on Np)", "starting_structure": "a guess, made by putting other elements into another crystal's structure, with its cell estimated from like compounds, by learned potentials and a fit to DFT's volumes"}, "ground_state": {"method": "r²SCAN+U", "program": "dft", "energy_above_hull_meV_per_atom": 0, "magnetic_order": "ferromagnetic", "kind_of_order_is_decided_in_this_method": false}, "notes_on_the_results": {"notes": ["At Np the calculation gives a quadrupole coupling eQVzz of −102.81 mm/s, from Vzz = −52.5 along c and η = 0.70, with Vzz in 10²¹ V/m².", "No quadrupole coupling is given as a value, since the f shell may be partly filled, and this calculation can't be relied on for which of its orbitals are filled.", "No hyperfine field is given, since at Np it usually comes mostly from the 5f electrons' orbital moment, which needs spin–orbit coupling.", "The remaining notes are on the crystal's structure and ground state.", "The magnetic order is undecided, since the lowest states are too close to rank with confidence.", "The gap depends on the order: in r²SCAN+U and on the same k-points, another state, with opposed spins and no net moment, has a gap that is 0.08 eV wider.", "An order of the f orbitals strains the crystal by up to 0.7% and shifts atoms by up to 0.06 Å, which is averaged out in the structure that is given.", "The electrons with a U may settle in several states, and this is the lowest that a search found in this cell."]}, "run_times": {"this_property": ["r²SCAN single point (12 atoms, 36 k-points, spin-polarised): 95 s on 4 vCPUs (Intel Xeon).", "r²SCAN single point (12 atoms, 150 k-points, spin-polarised): 67 s on 16 vCPUs (Intel Xeon).", "r²SCAN single point with electric field gradients (12 atoms, 150 k-points, spin-polarised, 800 eV cutoff): 2.9 min on 16 vCPUs (Intel Xeon).", "Together these used 71 vCPU-minutes."]}}